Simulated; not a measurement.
{"formula": "CuSeO3", "space_group": "P-1", "property": "a calculation that gave no result", "of": {"calculation": "magnetocrystalline anisotropy", "settings": {"functional": "r2SCAN", "self-consistent": false}}, "method": {"name": "magnetocrystalline anisotropy, for the crystal as relaxed in r²SCAN+U (U = 3 eV on Cu)", "program": "dft"}, "notes": ["The remaining notes are on the crystal's structure and ground state.", "In our tests on ten oxides and oxychlorides of divalent Cu, the gap in r²SCAN with a U missed measured ones by 0.4 eV on average, and was from 1.0 too narrow to 0.4 too wide.", "r²SCAN+U can choose the wrong magnetic order, or give one to a crystal that really has none."], "structure": {"cell": {"a": 4.727, "b": 8.826, "c": 10.677, "alpha": 65.92, "beta": 88.41, "gamma": 88.73}, "sites": [["Cu", "1a", 0, 0, 0], ["Cu", "1b", 0, 0, 0.5], ["Cu", "2i", 0.033, 0.6463, 0.3379], ["Cu", "2i", 0.4729, 0.9877, 0.2559], ["Se", "2i", 0.0238, 0.7569, 0.8331], ["Se", "2i", 0.421, 0.302, 0.8762], ["Se", "2i", 0.4532, 0.2715, 0.4756], ["O", "2i", 0.0639, 0.1923, 0.3318], ["O", "2i", 0.1221, 0.0708, 0.1457], ["O", "2i", 0.2046, 0.3996, 0.4933], ["O", "2i", 0.2265, 0.7039, 0.1585], ["O", "2i", 0.2847, 0.4381, 0.7263], ["O", "2i", 0.2982, 0.0795, 0.5744], ["O", "2i", 0.314, 0.7743, 0.3873], ["O", "2i", 0.3116, 0.1148, 0.8767], ["O", "2i", 0.3715, 0.7941, 0.8324]], "relaxed_in": "r²SCAN+U (U = 3 eV on Cu)", "starting_structure": "a measured one from the Crystallography Open Database"}, "ground_state": {"method": "r²SCAN+U", "program": "dft", "energy_above_hull_meV_per_atom": 0, "magnetic_order": "antiferromagnetic"}, "notes_on_the_results": {"notes": ["The anisotropy is not settled, since second variation couldn't be solved, and self-consistent runs alone aren't made for an order of so low a symmetry. The finest k-mesh has 18 points, with a smearing of 0.05 eV."]}, "run_times": {"this_calculation": ["r²SCAN single point with force-theorem magnetic anisotropy, stopped by an error (60 atoms, 18 k-points, spin-polarised): 4.9 min on 16 vCPUs (AMD EPYC).", "r²SCAN single point (60 atoms, 18 k-points, spin-polarised): 86 s on 16 vCPUs (AMD EPYC).", "pymatgen, Ewald sums of magnetic dipoles: 1 s on 4 vCPUs (AMD EPYC).", "Together these used 1.7 vCPU-hours."]}}